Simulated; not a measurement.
{"formula": "NbMoO4", "space_group": "Cmmm", "property": "quasiparticle band gap", "method": {"name": "G₀W₀ from r²SCAN, without phonons or spin–orbit coupling", "program": "VASP 6.6.1", "known_error": "We have no test on such magnets, and in our tests on 16 magnetic insulators of 3d metals, G₀W₀ from r²SCAN missed the measured gap, mostly an optical one, by 0.35 eV on average and by 1.1 at worst, and was usually too narrow, but in one more, which r²SCAN leaves nearly without a gap, it was 2.3 eV too narrow."}, "notes": ["The remaining notes are on the crystal's structure and ground state.", "The gap in r²SCAN+U may be too narrow, but a U on Mo or W can also open a gap in a crystal that is really a metal.", "r²SCAN+U can choose the wrong magnetic order, or give one to a crystal that really has none."], "caution": "The crystal's structure or ground state is in some doubt; see the notes after the results.", "structure": {"cell": {"a": 6.738, "b": 6.817, "c": 3.126}, "sites": [["Nb", "2a", 0, 0, 0], ["Mo", "2c", 0.5, 0, 0.5], ["O", "4g", 0.2902, 0, 0], ["O", "4j", 0, 0.187, 0.5]], "relaxed_in": "r²SCAN+U (U = 2.7 eV on Mo)", "starting_structure": "a calculated one from the Materials Project"}, "values": {"band_gap_eV": null}, "ground_state": {"method": "r²SCAN+U", "program": "our DFT code", "energy_above_hull_meV_per_atom": 13, "band_gap_eV": 0.84, "magnetic_order": "antiferromagnetic"}, "notes_on_the_results": {"notes": ["G₀W₀ gives no result, since VASP's run in r²SCAN ended with no gap, and so would screen the crystal as a metal.", "The remaining notes are on the crystal's structure and ground state.", "The crystal lies 13 meV per atom above another structure of this formula, one from our own calculations in space group I4_1md.", "A U works against bonds between atoms of Mo or W, and favours moments in their place: in our tests with r²SCAN, it removed the pairs of MoO₂'s measured structure, and took the real La₂Mo₂O₇ from 9 to 67 meV per atom above the hull. Here such atoms have moments and lie near enough to bond, so those moments, the structure and any gap may be false, and the crystal may seem more stable than it is."]}, "run_times": {"this_property": ["VASP, ground state for G₀W₀, unfinished (12 atoms, 4 k-points): 64 s on 16 vCPUs (AMD EPYC)."]}}